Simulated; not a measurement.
{"material": "amorphous Si₆₃B₂₂Zn₁₅ oxide", "nominal_atomic_percent": {"B": 8.03, "O": 63.5, "Si": 22.99, "Zn": 5.47}, "how_its_cells_were_made": "The learned potential PET-MAD-S 1.6 cooled 6 melts of about 100 atoms (starting temperature 4100 to 4500 K) at 110 to 120 K/ps, with its pressure corrected to DFT's, to 45% of their starting temperature, and then to 300 K in a few ps. VASP, in r²SCAN+rVV10 without spin, then relaxed each glass's atoms and volume at 0 K. Springs kept the hot anions from pairing. So fast a quench leaves more disorder than a real glass has, and the composition may really crystallise or unmix.", "cell": "Number 5 of 6. One cell's values scatter about the glass's.", "atoms_in_the_cell": {"B": 8, "O": 63, "Si": 23, "Zn": 5}, "structure": {"method": "A learned potential's quench, last relaxed in r²SCAN+rVV10 by our DFT code.", "cubic_cell_side_angstrom": 11.212, "positions_angstrom": {"B": [[2.64, 2.72, 8.99], [4.27, 7.2, 5.26], [0.73, 2.64, 5.9], [4.25, 3.67, 8.54], [7.58, 1.66, 10.11], [6.08, 5.8, 0.79], [5.8, 0.07, 9.22], [5.85, 1.22, 2.12]], "O": [[4.21, 5.81, 5.28], [3.02, 8.76, 10.64], [6.57, 0.05, 2.15], [10.28, 10.16, 10.12], [1.43, 2.13, 9.15], [6.6, 5.09, 6.38], [2.57, 6.61, 8.98], [4.52, 1.2, 2.39], [7.19, 9.69, 6.01], [3.17, 6.17, 0.27], [4.21, 4.74, 7.59], [5.57, 3.34, 8.93], [9.33, 5.27, 0.09], [7.37, 8.86, 2.61], [4.96, 7.62, 9.97], [9.8, 8.88, 3.76], [8.57, 10.36, 8.1], [6.43, 0.9, 10.11], [3.21, 3.78, 9.6], [3.47, 10.13, 3.39], [6.09, 0.01, 7.9], [7.83, 7.44, 4.71], [7.44, 7.36, 7.29], [3.16, 7.87, 4.82], [9.11, 5.29, 6.93], [9.06, 6.81, 2.35], [4.95, 3.3, 5.47], [9.98, 4.0, 8.99], [2.29, 1.22, 3.75], [1.83, 3.47, 5.56], [5.55, 9.34, 0.7], [5.38, 7.86, 5.66], [9.18, 3.65, 2.3], [0.53, 5.41, 10.27], [0.48, 5.53, 7.66], [1.21, 8.72, 3.26], [8.14, 10.04, 0.43], [6.56, 2.4, 1.99], [10.69, 9.57, 1.39], [4.54, 0.8, 5.02], [9.39, 7.83, 11.14], [8.79, 1.1, 9.88], [7.37, 5.27, 8.96], [7.59, 2.99, 10.41], [5.24, 5.97, 1.85], [3.46, 7.8, 2.25], [1.89, 10.81, 8.43], [7.15, 6.64, 0.64], [10.69, 3.11, 0.09], [11.17, 2.02, 4.76], [2.75, 5.26, 2.71], [7.83, 1.07, 6.35], [3.58, 2.36, 7.99], [1.34, 1.49, 6.6], [5.85, 4.82, 11.1], [0.29, 7.8, 9.1], [0.04, 11.02, 3.49], [4.83, 10.43, 9.66], [9.09, 1.38, 1.73], [7.91, 2.27, 4.17], [10.74, 3.26, 6.58], [0.38, 2.14, 2.22], [10.67, 0.67, 8.15]], "Si": [[0.7, 1.26, 3.52], [2.82, 8.65, 3.43], [1.07, 0.91, 8.11], [9.57, 11.18, 9.07], [5.04, 4.71, 6.23], [7.44, 10.89, 7.06], [11.05, 9.51, 2.96], [10.42, 4.54, 7.54], [6.89, 9.85, 1.45], [8.09, 2.42, 2.58], [3.75, 0.48, 3.65], [3.4, 7.14, 10.23], [0.94, 6.35, 9.0], [8.75, 6.6, 0.76], [10.45, 4.46, 10.47], [8.51, 7.97, 3.35], [4.67, 9.14, 10.58], [6.96, 8.09, 5.92], [9.62, 9.4, 0.19], [6.59, 4.14, 9.84], [3.63, 6.23, 1.83], [7.64, 5.75, 7.44], [10.21, 2.59, 1.52]], "Zn": [[9.32, 2.03, 5.53], [6.26, 1.86, 5.23], [3.36, 2.1, 6.08], [1.29, 9.31, 9.21], [2.52, 4.65, 4.36]]}}, "density": {"method": "The volume that VASP's r²SCAN+rVV10 gave after the learned potential's quench.", "known_error": "It was 4% from the measured density (root mean square) in 45 oxide glasses and dense films.", "g_per_cm3": 2.44}, "thermal_conductivity": {"method": "Calculated by the harmonic theory of Allen and Feldman, in r²SCAN+rVV10 without spin, by our plane-wave PAW DFT code. That relaxed the cell's atoms again at its volume, to 0.003 eV/Å, and found its force constants by perturbation theory, at 500 eV and Γ. They were interpolated to 4×4×4 wavevectors, with the long-ranged forces of the Born charges. A mode's diffusivity sums its couplings to the others by the heat flux, and we gave that sum's delta function a Gaussian's standard deviation of 1.6 meV, which is four spacings of the lower half of the modes. The modes have Bose–Einstein statistics, and the structure is frozen at every temperature. Anharmonicity, the long free paths of sound waves, any electrons' heat and a film's interfaces are left out.", "known_error": "It usually reads low, and it failed its check on films. For about 55 bulk oxide glasses at room temperature, it gave a median 0.8 of the measured value, and 0.65 to 1.1 for eight in ten. About a quarter of those were measured as diffusivities, which we multiplied by our own heat capacities. For 19 oxide and nitride films the median was 0.8 too, but that range was 0.5 to 1.6, and it predicted the changes between one laboratory's films no better than assuming none. In–Zn and In–Ga–Zn oxides read 0.45 to 0.75, and no oxide of Hf or Zr could be checked. Other temperatures are nearly unchecked, and the cold values can be much lower still, as Si₃N₄'s was at 100 K.", "at_300_k_w_per_m_k": 0.75, "along_x_y_and_z_at_300_k_w_per_m_k": [0.87, 0.747, 0.632], "by_temperature_w_per_m_k": {"100 K": 0.385, "150 K": 0.525, "200 K": 0.624, "250 K": 0.695, "300 K": 0.75, "400 K": 0.826, "500 K": 0.876, "600 K": 0.908}}, "dielectric_response": {"method": "Perturbation theory in r²SCAN+rVV10 by our DFT code, on a shifted 2×2×2 mesh, with the ions' part from the harmonic modes at Γ. One soft mode can dominate that part in a cell.", "known_error": "These weren't themselves checked against measurements. In 356 oxide cells both constants were a median 2% above those of a method in VASP, whose static constant erred by about 25% against measured oxides. That one was 1.6 to 1.8 times too high for five of nine films with much La or Zr, and only 0.4 to 0.6 of the four highest measured constants, those of Nb₂O₅, SrTa₂O₆, LaLuO₃ and a bismuth borate.", "electronic_dielectric_constant": 2.25, "static_dielectric_constant": 4.46, "mean_born_charges_e": {"B": 2.22, "O": -1.6, "Si": 3.18, "Zn": 1.97}}, "run_times": ["r²SCAN+rVV10 relaxation, perturbation theory with a field and Allen–Feldman sums in our DFT code (99 atoms): 362 s on 16 vCPUs (AMD EPYC)."]}